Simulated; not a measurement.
{"formula": "CdGeN2", "space_group": "Pna2_1", "property": "dielectric response", "method": {"name": "r²SCAN perturbation theory, at 0 K", "program": "dft", "known_error": "In our tests against measurements, in r²SCAN, electronic permittivities of main-group and closed-shell compounds were typically 4% too high (65 crystals), and static ones under 20 were 4% off (85, mostly measured at room temperature)."}, "notes": ["In our tests on crystals that have gaps under 1.5 eV and no Pb or Bi, the electronic permittivity was up to 40% off.", "The indices and the reflectance, at normal incidence, hold well below the gap and above the vibrations, and the polarisability is by Clausius and Mossotti's relation. A single permittivity is a mean over directions, and the single index and the reflectance follow from the mean electronic permittivity. The principal indices are listed lowest first, and the birefringence is their spread.", "Tensors have x along a and y in the plane of a and b, and a Born tensor is that of the atom at its site's listed position, with a row for each direction of the field. An element's sites are numbered in the structure's order.", "The listed frequencies are harmonic, at Γ and transverse, with each degenerate set given once. Stability away from Γ wasn't calculated.", "The static permittivity is for a cell that keeps its shape, so it leaves out any part from a piezoelectric strain.", "The remaining notes are on the crystal's structure and ground state.", "The gap in r²SCAN is typically 20 to 30% too narrow, by our tests."], "caution": "Some of these results are doubtful; see the notes after them.", "values": {"static_permittivity": 11.4, "electronic_permittivity": 6.1, "ionic_permittivity": 5.27, "refractive_index": 2.47, "principal_refractive_indices": [2.444, 2.48, 2.484], "birefringence": 0.039, "reflectance_below_the_gap": 0.179, "electronic_polarisability_Å3_per_formula_unit": 7.88, "static_permittivity_tensor": [[11.4, 0, 0], [0, 10.8, 0], [0, 0, 11.9]], "electronic_permittivity_tensor": [[5.97, 0, 0], [0, 6.17, 0], [0, 0, 6.15]], "born_charges_e": [{"site": "Cd", "mean": 2.25, "tensor": [[2.11, 0.04, -0.03], [0.05, 2.3, 0], [-0.02, 0.02, 2.32]]}, {"site": "Ge", "mean": 3.26, "tensor": [[3.31, -0.03, 0], [0.03, 3.18, -0.05], [0.03, 0.02, 3.31]]}, {"site": "N1", "mean": -2.75, "tensor": [[-2.29, -0.15, 0.14], [-0.26, -2.77, 0.46], [0.12, 0.44, -3.21]]}, {"site": "N2", "mean": -2.76, "tensor": [[-3.13, 0.37, -0.09], [0.45, -2.72, -0.15], [-0.08, -0.1, -2.42]]}], "infrared_active_frequencies_cm-1": [89, 97, 116, 117, 119, 130, 159, 168, 181, 187, 240, 280, 291, 306, 306, 396, 399, 414, 440, 440, 460, 533, 537, 560, 564, 590, 622, 722, 731, 741, 772, 798, 806], "permittivity_that_each_adds": [0.0, 0.01, 0.01, 0.03, 0.0, 0.0, 0.26, 0.28, 0.09, 0.25, 0.0, 0.07, 0.02, 0.03, 0.0, 0.55, 0.0, 0.69, 0.47, 0.23, 0.03, 0.23, 0.61, 0.0, 0.75, 0.01, 0.0, 0.0, 0.26, 0.16, 0.2, 0.01, 0.01], "other_optical_frequencies_cm-1": [93, 107, 128, 184, 241, 311, 387, 470, 518, 608, 757, 781], "highest_polar_longitudinal_frequency_cm-1": 827}, "structure": {"cell": {"a": 5.613, "b": 6.891, "c": 5.425}, "sites": [["Cd", "4a", 0.0789, 0.1236, 0], ["Ge", "4a", 0.0662, 0.6254, 0.0033], ["N", "4a", 0.0475, 0.5928, 0.3435], ["N", "4a", 0.1143, 0.1576, 0.4151]], "relaxed_in": "r²SCAN", "starting_structure": "a calculated one from the Materials Project"}, "ground_state": {"method": "r²SCAN", "program": "dft", "energy_above_hull_meV_per_atom": 0, "magnetic_order": "none"}, "notes_on_the_results": {"notes": ["The k-mesh may be coarse for the vibrations. It wasn't refined further, since a small error in their forces would change the static permittivity by under 4%.", "The least direct gap is only 1.46 eV in r²SCAN, whose gaps are usually too narrow, so the electronic permittivity and the figures that follow from it may be too large. In our tests r²SCAN's ε∞ was 7% above measurement in GaAs, but 29% in Cu₂O, whose band edge has d states.", "Of the 5.27 that the ions add to the mean permittivity, 0.75 comes from the vibration at 564 cm⁻¹ (kinetic energy 83% N and 17% Ge), 0.69 from that at 414 cm⁻¹ (90% N) and 0.61 from that at 537 cm⁻¹ (82% N and 17% Ge). The lowest vibration that adds 0.1 or more is at 159 cm⁻¹ (47% Ge and 45% Cd), and adds 0.26. The polar vibrations' mean frequency, weighted by what each adds and taken over inverse squares, is 325 cm⁻¹. That leaves out those under 159 cm⁻¹, which together add only 0.05.", "The lowest optical vibration's kinetic energy is 91% Cd, and the highest one's 95% N."]}, "run_times": {"this_property": ["r²SCAN DFPT Γ-point phonons, permittivity and Born charges with their ground state (16 atoms, 120 k-points, further k-points of its own for the field's response): 9 s on one H100 GPU."]}}